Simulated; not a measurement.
{"title": "Selective deposition: Ru(cymene)(chd) [(1,3-cyclohexadiene)(p-cymene)ruthenium] on a layer of the inhibitor SiMe₃(NMe₂) [(dimethylamino)trimethylsilane] on amorphous SiO₂ with 4.1 OH per nm²", "layer": {"each_molecule_binds_by": "SiMe₃(NMe₂) + H* → SiC₃H₉* + C₂H₇N", "molecules_in_the_full_cell": 4, "molecules_per_nm2": 2.8, "note": "The layer is taken as given here, whether or not it would form and last at a process's temperature."}, "notation": "A star marks what is bound to the surface, and an inhibitor's group is written as its formula in square brackets.", "series": [{"series": "Selective deposition: Ru(cymene)(chd) [(1,3-cyclohexadiene)(p-cymene)ruthenium] on a layer of SiMe₃(NMe₂) [(dimethylamino)trimethylsilane] on each surface", "what_changes": "the surface"}, {"series": "Selective deposition: each precursor on a layer of SiMe₃(NMe₂) [(dimethylamino)trimethylsilane] on amorphous SiO₂ with 4.1 OH per nm²", "what_changes": "the precursor"}, {"series": "Selective deposition: Ru(cymene)(chd) [(1,3-cyclohexadiene)(p-cymene)ruthenium] on a layer of each inhibitor on amorphous SiO₂ with 4.1 OH per nm²", "what_changes": "the inhibitor"}], "method": {"slab": "The slab was cut from a glass that the learned potential PET-MAD-S 1.6 quenched from the melt, and that r²SCAN+rVV10 relaxed to zero stress. Its lower part is held, and the cut bonds there are capped with H or OH. That potential chose which silanols to condense, and annealed the top, and r²SCAN+rVV10 then chose among several forms. Learned potentials proposed the layer's packing. For this record DFT relaxed all but the 34 held atoms of the slab's 149 (Si₃₃C₁₂H₄₄O₆₀), in a periodic cell of 12.05 by 12.04 Å at 91° (1.45 nm²) that is 32.5 Å high. Those atoms and that height are the full layer's.", "dft": "Plane-wave PAW DFT, with a cutoff of 540 eV (around which the plane waves fade out), the Γ point alone, Gaussian smearing of 0.01 eV and a dipole correction. Each gas is one molecule in a box, at the same cutoff. Structures were converged on r²SCAN+rVV10's own forces, to 0.05 eV/Å, or at worst 0.1, unless a doubt says otherwise, by our optimiser, in which a learned potential only chooses the next point. Each energy is then a single point with a search for lower electronic states, magnetic ones included. The values in HSE06-D3(BJ), optB88-vdW, rev-vdW-DF2 and ωB97M-V are such single points on r²SCAN+rVV10's structures, and not those methods' own minima or saddles.", "search": "The structures were proposed by the potential PET-MAD (PET-MAD-S 1.6, learned from r²SCAN without spin), with D3(BJ) added. For binding, the whole precursor was dropped on the layer from up to 30 starts, and the lowest were briefly annealed with the layer. A reaction's own start counts as bound too, unless the potential's way in to it has a hump that would hinder it. A lower start behind such a hump is noted, or listed as a reaction if it binds by over 1.8 eV. Each search's energies count from the lowest, in DFT, of a few forms of the layer alone, among them any lower one that it had itself made. These reactions were searched, unless a note says otherwise: the sort that is fastest on the clean face and up to two others, at the roomiest places that the layer leaves, and the likeliest of a few sorts of attack on the inhibitor. For each, the precursor was lowered into the layer from up to 30 starts, held with its bonds half made, and annealed. The lowest structures were climbed to saddles, or scanned along those bonds. Where the top was low, the precursor was also drawn back out by stages, to look for a higher point on its way in. DFT then converged the best path's top and its products, but didn't follow the path between them. A saddle has a negative curvature in DFT along the reacting bonds, and may have soft unstable motions besides. Where none was reached, the top is a structure that springs held, without the springs' energy, which can lie above or below the true saddle. Where the way in has a top too, the values are for the one whose free energy at 500 K is estimated to be higher, and each rate takes whichever is higher by its own method and temperature. A second learned potential also annealed some of the best structures, and its structure is used where DFT found that clearly lower. A lower pose or path, or another reaction altogether, may exist.", "states": "All of these are r²SCAN+rVV10's, unless a key names another method. An atom's number is its place in the cell, and a bonded neighbour is any atom within about 1.3 times the sum of the covalent radii, which at a saddle can be a mere contact. Energies count from the surface before the step, with any arriving gas far away. A slab's gap and edges are those of the whole thin slab at its k-points, surface states and underside included, so they aren't the material's own. The dipole is the whole cell's, and is positive where its positive end is on top. The room above a site is the mean distance to the inhibitors' nearest heavy atom from points 1.5, 3 and 4.5 Å above it, each counted up to 6 Å. Positions are those of the precursor and the atoms that hold it, with the vacuum along +z.", "rates": "Rates are by transition-state theory, from each named method's energies on r²SCAN+rVV10's structures, with a value for each temperature. The spread is the range of the methods' logarithms. rev-vdW-DF2 and optB88-vdW are close kin, so their agreement shows little. Gases are ideal, with their translation, rigid rotation, symmetry number and spin. Estimated vibrations come from a rule of ours, which turns a gas's rigid motions into soft vibrations and is fitted to calculated ones, so their prefactors are only typical ones. On 919 calculated states, most of them outside that fit, it misses the free energy's thermal part by 12% on average (about 13-fold in a rate at 280 °C), and by far more with bulky ligands, so it's shifted to match a like calculated state where there is one. For a bulky precursor that is bonded or reacting on an insulator's layer, that shift instead comes from fits of ours to how tightly its structure is held, made on about 4,000 calculated states. With each face left out in turn, they miss those states' thermal part by 5% on average (about threefold in a rate at 250 °C). They're less sure in the most crowded states, and at a top that is no saddle. Every site is taken to cover 0.2 nm², to match the calculated one, to ignore its neighbours and to trap each molecule that strikes it while it's empty. Desorption follows from that by detailed balance. “At once” marks a constant over kT/h, about 10¹³ s⁻¹, where this theory fails and no spread is given. A reaction's rate is how fast an unreacted site is converted for good, if that were its only reaction. A product can fall back until its by-product leaves, or until a further step uses it up, which is assumed to take a second. Only the time that a site spends unreacted is counted, so a rate can exceed that step's. The rate includes the wait for a molecule, so it can't exceed the collisions, and methods that all reach that limit may still differ on the barrier. Tunnelling, other conformers and a weakly bound molecule's free gliding are left out, so the spread isn't the whole error. These are single steps on an ideal face, and not rates of growth."}, "known_errors": ["This method's transition states missed our check against measurements: r²SCAN+rVV10 put 18 of 19, mostly of small molecules on silicon and metals, lower against the gas than experiments do, and was off by 0.38 eV on average (76% of their mean size, or 3.7 decades in a rate at 250 °C), and rev-vdW-DF2 by 0.30 eV (59%). A second check judged r²SCAN+rVV10's mean errors by pass marks that we fixed beforehand. Its measurements are mostly of small molecules, and its desorptions mostly of weakly bound ones, near 200 K. The 55 free-energy barriers to desorption from metals were 22% off, mostly too high, which passes, but is no better than guessing one value for all (rev-vdW-DF2 was 30% off, mostly too low, and misses). Without Au and Ag r²SCAN+rVV10's error is 32%, which would miss. The 31 on bare oxides and graphite were 18% off, which passes (rev-vdW-DF2 was 29% off, and misses). The 20 prefactors of desorption were 1.5 decades off, mostly too high, which only just passes, but is no better than guessing one value for all. The 16 free-energy barriers to a first reaction on metals were 26% off, mostly too low, which misses (rev-vdW-DF2 was 26% off, mostly too low, and misses). The 14 free-energy barriers to a layer's decomposition on metals were 51% off, mostly too high, which misses, and is no better than guessing one value for all (rev-vdW-DF2 was 50% off, and misses). The worst was four times too high, in a perfect layer that left its fragments no free site, and 3 more layers gave no value. The 10 chances that a precursor reacts at a collision were 4.2 decades off, too high in 8, which misses, and is no better than guessing one value for all (rev-vdW-DF2 was 4.0 decades off, too high in 8, and misses). About half of those references are our estimates from the dose that saturates a face, whereas the calculation is for its best site. The 12 chances that H₂ or CH₄ reacts at a collision with a metal were 1.6 decades off, too high in 12, which passes (rev-vdW-DF2 was 1.0 decades off, too high in 10, and passes). The 43 full layers' densities were 27% off, which misses. On metals the outcome was right for 42 of 43 molecules that react on heating, and 18 of 27 that leave whole, which misses. Another 5 of its slowest cases hadn't ended. No rate was checked for a precursor of Mo, Ru or Hf, on a native oxide, or for any precursor on a layer.", "The layer is one packing in a small periodic cell, on an ideal slab, and a missing molecule repeats in every cell. A real layer has a range of gaps, and boundaries and dirt, and can spread aside to make room. A co-reactant can also change it, as by hydrolysing a silane's remaining ligands. So these numbers don't say whether a real film grows. No barrier in a layer has been checked against a measurement.", "Forty cases on layers were searched again, from another seed and with twice the effort. In r²SCAN+rVV10, 76 bound states moved by 0.06 eV on average (5% of the binding), and three were lower by 0.2 to 0.9 eV. 126 reactions' tops moved by 0.15 eV (13% of their mean distance from the gas's level): 12 were lower by 0.2 to 1.3 eV, and 14 higher by 0.2 to 1.0. So the fastest rate at 250 °C moved over a hundredfold on 17 of 75 faces. Both searches share their potentials and their rules for sites, and can miss the same path.", "Outside the rates, energies are electronic ones, extrapolated to no smearing, with no zero-point, thermal or entropy terms and no spin–orbit coupling. They hold for this slab and coverage, and the slab's size wasn't varied for this case.", "These are calculated steps on ideal slabs, and no forecast of whether or where a film grows, even where the methods agree. A rule that we built on such steps called 22 of 50 published cases of selective deposition rightly (44%), where always saying “no selectivity” gets 25.", "The SiO₂ slab isn't in its lowest form. The values here count from the slab as it was prepared, unless they say otherwise."], "doubts": ["This is one patch of 1.5 nm² of one glass, whose sites differ from each other and from other patches'. It has strained small rings, and hollows about 5 Å deep."], "on_the_full_layer": {"the_layer_alone": {"room_above_the_roomiest_site_Å": 3.2, "gap_eV": {"r²SCAN+rVV10": 5.7, "HSE06-D3(BJ)": 6.59}, "band_edges_from_the_vacuum_eV": {"r²SCAN+rVV10": {"highest_filled": -6.93, "lowest_empty": -1.22}, "HSE06-D3(BJ)": {"highest_filled": -7.57, "lowest_empty": -0.97}}, "dipole_e_Å": 0.06}, "binding": {"value": {"quantity": "adsorption energy of the whole precursor, which is negative where it binds", "eV": {"r²SCAN+rVV10": -0.68, "HSE06-D3(BJ)": -0.73, "optB88-vdW": -0.99, "rev-vdW-DF2": -0.58, "ωB97M-V": -0.87}, "agreement": "The slab's 5 methods with dispersion agree on the sign, and span 0.41 eV, or 60% of r²SCAN+rVV10's value."}, "held_by": "no bond or hydrogen bond, going by distances", "shortest_distances_Å": {"its H to an inhibitor's H": 2.09}, "height_of_its_Ru_above_the_undisturbed_layer's_highest_heavy_atom_Å": 2.3, "bader_charge_of_the_bound_molecule_e": 0.0}, "reactions": [{"sort": "addition of the face's O–H to its chd ligand and its Ru", "equation": "O–H* + Ru(cymene)(chd) → O–Ru(cymene)(chd·H)*", "outcome": "DFT converged a saddle, which in the learned potential leads from the whole precursor to the products. On the way in between the inhibitors, the potential found no hump that lay above both its own top of the reaction and a level 1.1 eV under the gas.", "values": [{"quantity": "energy of the saddle, from the layer and the gas apart", "eV": {"r²SCAN+rVV10": 2.34, "HSE06-D3(BJ)": 2.55, "optB88-vdW": 1.94, "rev-vdW-DF2": 2.5, "ωB97M-V": 2.42}, "agreement": "The slab's 5 methods with dispersion agree on the sign, and span 0.61 eV, or 26% of r²SCAN+rVV10's value."}, {"quantity": "barrier, from the bound precursor to the saddle", "eV": {"r²SCAN+rVV10": 3.02, "HSE06-D3(BJ)": 3.28, "optB88-vdW": 2.93, "rev-vdW-DF2": 3.09, "ωB97M-V": 3.28}, "agreement": "The slab's 5 methods with dispersion span 0.35 eV, or 12% of r²SCAN+rVV10's value."}, {"quantity": "that top less the same reaction's on the clean face, each from its own reactants apart, in its own cell and at its own best site, which needn't be the same one", "eV": {"r²SCAN+rVV10": 2.97, "HSE06-D3(BJ)": 3.2, "optB88-vdW": 2.93, "rev-vdW-DF2": 2.98, "ωB97M-V": 3.17}, "agreement": "The slab's 5 methods with dispersion agree on the sign, and span 0.27 eV, or 9% of r²SCAN+rVV10's value."}, {"quantity": "reaction energy with all the products on the surface, from the layer and the gas apart", "eV": {"r²SCAN+rVV10": 1.38, "HSE06-D3(BJ)": 1.51, "optB88-vdW": 1.05, "rev-vdW-DF2": 1.66, "ωB97M-V": 1.24}, "agreement": "The slab's 5 methods with dispersion agree on the sign, and span 0.61 eV, or 44% of r²SCAN+rVV10's value."}], "states": [{"state": "the reaction's top", "energy_eV": 2.34, "lengths_Å": {"H95–C177": 1.7, "Ru150–O94": 2.32, "O94–H95": 1.42, "Ru150–C177": 2.18}, "height_of_its_Ru_above_the_undisturbed_layer's_highest_heavy_atom_Å": -0.3, "bonded_neighbours_Å": {"O94": "Si72 1.61, Ru150 2.32", "H95": "Ru150 1.67", "C177": "H185 1.09, C178 1.44, C176 1.52, Ru150 2.18"}, "bader_charges_e": {"O94": -1.45, "H95": 0.27, "Ru150": 0.66, "C177": -0.11}, "gap_eV": {"r²SCAN+rVV10": 2.2, "HSE06-D3(BJ)": 3.15}, "dipole_e_Å": 0.28}, {"state": "the products on the surface", "energy_eV": 1.38, "lengths_Å": {"H95–C177": 1.17, "Ru150–O94": 2.1, "O94–H95": 2.57, "Ru150–C177": 2.36}, "height_of_its_Ru_above_the_undisturbed_layer's_highest_heavy_atom_Å": -0.5, "bonded_neighbours_Å": {"O94": "Si72 1.59, Ru150 2.10", "H95": "C177 1.17, Ru150 1.90", "Ru150": "H95 1.90, C178 2.04, C179 2.12, C180 2.14, C160 2.18, C159 2.22, C177 2.36, O94 2.10", "C177": "H185 1.09, H95 1.17, C178 1.49, C176 1.53, Ru150 2.36"}, "bader_charges_e": {"O94": -1.5, "H95": -0.02, "Ru150": 0.86, "C177": -0.01}, "gap_eV": {"r²SCAN+rVV10": 2.38, "HSE06-D3(BJ)": 3.48}, "dipole_e_Å": 0.4}], "positions_Å": {"the reaction's top": "Si72 8.49 6.59 14.91; O94 7.61 5.96 16.10; H95 8.13 4.79 16.71; Ru150 8.12 5.38 18.28; C151 3.94 6.77 20.77; C152 5.07 5.74 20.96; C153 4.90 5.01 22.29; C154 6.41 6.41 20.79; C155 7.25 6.70 21.84; C156 8.46 7.40 21.63; C157 8.84 7.83 20.38; C158 10.05 8.70 20.22; C159 8.03 7.50 19.26; C160 6.82 6.78 19.48; H161 3.97 7.51 21.57; H162 2.96 6.28 20.79; H163 4.04 7.30 19.82; H164 4.98 5.00 20.16; H165 4.88 5.71 23.13; H166 3.95 4.47 22.30; H167 5.70 4.29 22.46; H168 6.99 6.40 22.84; H169 9.08 7.64 22.48; H170 10.37 8.76 19.18; H171 10.89 8.34 20.81; H172 9.84 9.72 20.56; H173 8.20 8.01 18.32; H174 6.07 6.76 18.69; C175 7.92 2.60 19.37; C176 8.55 2.38 17.99; C177 9.16 3.66 17.44; C178 9.98 4.45 18.31; C179 9.48 4.60 19.65; C180 8.22 3.98 19.89; H181 8.28 1.85 20.09; H182 6.84 2.47 19.32; H183 9.33 1.62 18.02; H184 7.80 2.02 17.29; H185 9.52 3.58 16.41; H186 10.86 4.96 17.96; H187 9.96 5.28 20.35; H188 7.74 4.25 20.82"}}, {"sort": "loss of its chd to the gas", "equation": "Ru(cymene)(chd) → Ru(cymene)* + chd"}], "not_searched": ["No attack on the inhibitor was searched, since none of the usual sorts suits it and this precursor.", "The clean face's reaction O–H* + Ru(cymene)(chd) → O–Ru(chd)(cymene·H)* wasn't searched here."], "rates": {"celsius": [150, 250, 350], "gas_pressure_Pa": 10, "log10_collisions_with_a_site_per_second": [4.2, 4.1, 4.1], "the_whole_molecule": {"vibrations": "estimated", "entropy_of_adsorption_J_per_mol_K_at_250_C_and_1_bar": -211, "desorption": {"log10_rate_constant_per_second": {"r²SCAN+rVV10": [12.1, "at once", "at once"], "rev-vdW-DF2": ["at once", "at once", "at once"], "optB88-vdW": [8.5, 10.5, 11.8], "HSE06-D3(BJ)": [11.6, 13.0, "at once"], "ωB97M-V": [9.9, 11.7, 12.8]}}, "log10_share_of_sites_taken_if_it_did_not_react": {"r²SCAN+rVV10": [-7.9, -9.3, -10.2], "rev-vdW-DF2": [-9.1, -10.3, -11.0], "optB88-vdW": [-4.3, -6.4, -7.7], "HSE06-D3(BJ)": [-7.4, -8.9, -9.9], "ωB97M-V": [-5.8, -7.6, -8.8], "spread": [4.8, 3.9, 3.3]}}, "reactions": [{"equation": "O–H* + Ru(cymene)(chd) → O–Ru(cymene)(chd·H)*", "note": "By r²SCAN+rVV10 at 150 °C its product mostly falls back, so its rate rests on the assumed further step, and would be higher if that is quicker.", "vibrations": "estimated", "over_its_transition_state_from_the_bound_molecule": {"log10_prefactor_per_second_at_250_C": 12.8, "arrhenius_activation_energy_eV_at_250_C": {"r²SCAN+rVV10": 2.91, "rev-vdW-DF2": 2.97, "optB88-vdW": 2.82, "HSE06-D3(BJ)": 3.17, "ωB97M-V": 3.17}, "log10_rate_constant_per_second": {"r²SCAN+rVV10": [-21.9, -15.3, -10.8], "rev-vdW-DF2": [-22.6, -15.9, -11.3], "optB88-vdW": [-20.8, -14.4, -10.0], "HSE06-D3(BJ)": [-24.9, -17.7, -12.8], "ωB97M-V": [-25.0, -17.8, -12.8], "spread": [4.2, 3.4, 2.8]}}, "log10_reverse_rate_constant_per_second": {"r²SCAN+rVV10": [3.3, 5.2, 6.5], "rev-vdW-DF2": [4.8, 6.4, 7.6], "optB88-vdW": [4.1, 5.9, 7.1], "HSE06-D3(BJ)": [2.4, 4.5, 5.9], "ωB97M-V": [0.8, 3.2, 4.8], "spread": [4.0, 3.2, 2.8]}, "log10_rate_of_first_reaching_its_product_per_site_per_second": {"r²SCAN+rVV10": [-29.8, -24.6, -21.0], "rev-vdW-DF2": [-31.8, -26.1, -22.3], "optB88-vdW": [-25.1, -20.7, -17.8], "HSE06-D3(BJ)": [-32.3, -26.6, -22.7], "ωB97M-V": [-30.7, -25.3, -21.6], "spread": [7.2, 5.9, 4.9]}, "log10_rate_per_site_per_second_if_it_were_the_only_reaction": {"r²SCAN+rVV10": [-33.1, -29.8, -27.5], "rev-vdW-DF2": [-36.6, -32.6, -29.8], "optB88-vdW": [-29.2, -26.6, -24.8], "HSE06-D3(BJ)": [-34.7, -31.1, -28.6], "ωB97M-V": [-31.6, -28.5, -26.4], "spread": [7.4, 6.0, 5.0]}}, {"equation": "Ru(cymene)(chd) → Ru(cymene)* + chd"}]}}, "on_the_layer_with_one_molecule_missing": {"the_layer_alone": {"room_above_the_roomiest_site_Å": 4.3, "gap_eV": {"r²SCAN+rVV10": 5.64, "HSE06-D3(BJ)": 6.53}, "band_edges_from_the_vacuum_eV": {"r²SCAN+rVV10": {"highest_filled": -7.07, "lowest_empty": -1.43}, "HSE06-D3(BJ)": {"highest_filled": -7.71, "lowest_empty": -1.18}}, "dipole_e_Å": -0.1}, "binding": {"value": {"quantity": "adsorption energy of the whole precursor, which is negative where it binds", "eV": {"r²SCAN+rVV10": -0.9, "HSE06-D3(BJ)": -0.96, "optB88-vdW": -1.2, "rev-vdW-DF2": -0.79, "ωB97M-V": -1.06}, "agreement": "The slab's 5 methods with dispersion agree on the sign, and span 0.41 eV, or 46% of r²SCAN+rVV10's value."}, "held_by": "no bond or hydrogen bond, going by distances", "shortest_distances_Å": {"its H to an inhibitor's H": 2.06}, "height_of_its_Ru_above_the_undisturbed_layer's_highest_heavy_atom_Å": 1.1, "bader_charge_of_the_bound_molecule_e": 0.01}, "reactions": [{"sort": "addition of the face's O–H to its chd ligand and its Ru", "equation": "O–H* + Ru(cymene)(chd) → O–Ru(cymene)(chd·H)*", "outcome": "DFT converged a saddle. On the way in between the inhibitors, the potential found no hump that lay above both its own top of the reaction and a level 1.1 eV under the gas.", "doubts": ["Some of these results are doubtful; see the notes after them."], "values": [{"quantity": "energy of the saddle, from the layer and the gas apart", "eV": {"r²SCAN+rVV10": 0.31, "HSE06-D3(BJ)": 0.39, "optB88-vdW": -0.04, "rev-vdW-DF2": 0.52, "ωB97M-V": 0.06}, "agreement": "The slab's 5 methods with dispersion disagree on the sign, and span 0.56 eV, or 181% of r²SCAN+rVV10's value."}, {"quantity": "barrier, from the bound precursor to the saddle", "eV": {"r²SCAN+rVV10": 1.21, "HSE06-D3(BJ)": 1.35, "optB88-vdW": 1.16, "rev-vdW-DF2": 1.31, "ωB97M-V": 1.12}, "agreement": "The slab's 5 methods with dispersion span 0.23 eV, or 19% of r²SCAN+rVV10's value."}, {"quantity": "that top less the same reaction's on the clean face, each from its own reactants apart, in its own cell and at its own best site, which needn't be the same one", "eV": {"r²SCAN+rVV10": 0.94, "HSE06-D3(BJ)": 1.05, "optB88-vdW": 0.94, "rev-vdW-DF2": 1.0, "ωB97M-V": 0.82}, "agreement": "The slab's 5 methods with dispersion agree on the sign, and span 0.23 eV, or 24% of r²SCAN+rVV10's value."}, {"quantity": "reaction energy with all the products on the surface, from the layer and the gas apart", "eV": {"r²SCAN+rVV10": -0.15, "HSE06-D3(BJ)": 0.04, "optB88-vdW": -0.44, "rev-vdW-DF2": 0.17, "ωB97M-V": -0.4}, "agreement": "The slab's 5 methods with dispersion disagree on the sign, and span 0.61 eV, or 407% of r²SCAN+rVV10's value."}], "states": [{"state": "the reaction's top", "energy_eV": 0.31, "lengths_Å": {"H98–C168": 1.11, "Ru138–O97": 3.17, "O97–H98": 2.1, "Ru138–C168": 2.75}, "height_of_its_Ru_above_the_undisturbed_layer's_highest_heavy_atom_Å": 1.0, "bonded_neighbours_Å": {"O97": "Si79 1.57", "H98": "C168 1.11", "Ru138": "9 C at 2.11 to 2.29", "C168": "H176 1.09, H98 1.11, C167 1.51, C163 1.52"}, "bader_charges_e": {"O97": -1.58, "H98": 0.07, "Ru138": 0.82, "C168": -0.01}, "gap_eV": {"r²SCAN+rVV10": 2.45, "HSE06-D3(BJ)": 3.58}, "dipole_e_Å": 1.21}, {"state": "the products on the surface", "energy_eV": -0.15, "lengths_Å": {"H98–C168": 1.08, "Ru138–O97": 2.2, "O97–H98": 2.45, "Ru138–C168": 3.15}, "height_of_its_Ru_above_the_undisturbed_layer's_highest_heavy_atom_Å": 0.3, "bonded_neighbours_Å": {"O97": "Si79 1.59, Ru138 2.20", "H98": "C168 1.08", "Ru138": "9 C at 2.10 to 2.35, O97 2.20", "C168": "H98 1.08, H176 1.10, C167 1.51, C163 1.53"}, "bader_charges_e": {"O97": -1.52, "H98": 0.03, "Ru138": 0.91, "C168": 0.07}, "gap_eV": {"r²SCAN+rVV10": 3.02, "HSE06-D3(BJ)": 4.03}, "dipole_e_Å": 0.67}], "positions_Å": {"the reaction's top": "Si79 11.28 6.45 14.98; O97 11.42 5.30 16.04; H98 10.11 6.15 17.45; Ru138 11.88 5.74 19.15; C139 14.75 9.41 18.39; C140 13.31 8.91 18.48; C141 12.47 9.78 19.40; C142 13.37 7.46 18.90; C143 13.15 7.04 20.23; C144 13.39 5.68 20.61; C145 13.86 4.71 19.68; C146 14.27 3.36 20.15; C147 13.88 5.10 18.33; C148 13.64 6.45 17.95; H149 15.26 9.30 19.35; H150 14.77 10.47 18.10; H151 15.32 8.86 17.64; H152 12.87 8.92 17.48; H153 12.94 9.90 20.38; H154 12.37 10.78 18.96; H155 11.47 9.37 19.53; H156 12.81 7.74 20.98; H157 13.23 5.38 21.64; H158 14.34 2.65 19.33; H159 13.59 2.97 20.90; H160 15.27 3.44 20.60; H161 14.06 4.37 17.55; H162 13.61 6.70 16.90; C163 8.64 4.88 18.31; C164 9.67 3.83 18.69; C165 10.48 4.28 19.89; C166 10.23 5.55 20.48; C167 9.96 6.59 19.56; C168 9.33 6.24 18.24; H169 7.86 4.92 19.08; H170 8.18 4.63 17.36; H171 9.20 2.87 18.92; H172 10.31 3.64 17.82; H173 10.89 3.50 20.53; H174 10.44 5.76 21.53; H175 9.87 7.61 19.93; H176 8.68 7.04 17.89"}, "notes_on_the_results": {"doubts": ["Its saddle wasn't followed down to the reactants and the products."]}}, {"sort": "loss of its chd to the gas", "equation": "Ru(cymene)(chd) → Ru(cymene)* + chd"}], "not_searched": ["No attack on the inhibitor was searched, since none of the usual sorts suits it and this precursor.", "The clean face's reaction O–H* + Ru(cymene)(chd) → O–Ru(chd)(cymene·H)* wasn't searched here."], "rates": {"celsius": [150, 250, 350], "gas_pressure_Pa": 10, "log10_collisions_with_a_site_per_second": [4.2, 4.1, 4.1], "the_whole_molecule": {"vibrations": "estimated", "entropy_of_adsorption_J_per_mol_K_at_250_C_and_1_bar": -211, "desorption": {"log10_prefactor_per_second_at_250_C": 18.9, "arrhenius_activation_energy_eV_at_250_C": {"r²SCAN+rVV10": 0.79, "rev-vdW-DF2": 0.67, "optB88-vdW": 1.09, "HSE06-D3(BJ)": 0.85, "ωB97M-V": 0.95}, "log10_rate_constant_per_second": {"r²SCAN+rVV10": [9.5, 11.3, 12.5], "rev-vdW-DF2": [10.9, 12.4, "at once"], "optB88-vdW": [5.9, 8.4, 10.1], "HSE06-D3(BJ)": [8.8, 10.8, 12.1], "ωB97M-V": [7.6, 9.8, 11.3], "spread": [5.0, 4.0, null]}}, "log10_share_of_sites_taken_if_it_did_not_react": {"r²SCAN+rVV10": [-5.4, -7.2, -8.5], "rev-vdW-DF2": [-6.7, -8.3, -9.4], "optB88-vdW": [-1.8, -4.3, -6.0], "HSE06-D3(BJ)": [-4.7, -6.7, -8.0], "ωB97M-V": [-3.5, -5.7, -7.2], "spread": [4.9, 4.0, 3.4]}}, "reactions": [{"equation": "O–H* + Ru(cymene)(chd) → O–Ru(cymene)(chd·H)*", "note": "By r²SCAN+rVV10 at 150 °C its product mostly falls back, so its rate rests on the assumed further step, and would be higher if that is quicker.", "vibrations": "estimated", "over_its_transition_state_from_the_bound_molecule": {"log10_prefactor_per_second_at_250_C": 11.7, "arrhenius_activation_energy_eV_at_250_C": {"r²SCAN+rVV10": 1.21, "rev-vdW-DF2": 1.31, "optB88-vdW": 1.16, "HSE06-D3(BJ)": 1.35, "ωB97M-V": 1.12}, "log10_rate_constant_per_second": {"r²SCAN+rVV10": [-2.7, 0.0, 1.9], "rev-vdW-DF2": [-3.9, -1.0, 1.1], "optB88-vdW": [-2.1, 0.5, 2.3], "HSE06-D3(BJ)": [-4.4, -1.3, 0.8], "ωB97M-V": [-1.7, 0.9, 2.6], "spread": [2.7, 2.2, 1.8]}}, "log10_reverse_rate_constant_per_second": {"r²SCAN+rVV10": [8.3, 9.3, 10.0], "rev-vdW-DF2": [9.6, 10.3, 10.8], "optB88-vdW": [9.1, 10.0, 10.5], "HSE06-D3(BJ)": [9.7, 10.4, 10.9], "ωB97M-V": [8.3, 9.3, 10.0], "spread": [1.4, 1.1, 0.9]}, "log10_rate_of_first_reaching_its_product_per_site_per_second": {"r²SCAN+rVV10": [-8.1, -7.2, -6.6], "rev-vdW-DF2": [-10.6, -9.3, -8.3], "optB88-vdW": [-3.9, -3.8, -3.7], "HSE06-D3(BJ)": [-9.0, -8.0, -7.2], "ωB97M-V": [-5.2, -4.8, -4.6], "spread": [6.7, 5.5, 4.6]}, "log10_rate_per_site_per_second_if_it_were_the_only_reaction": {"r²SCAN+rVV10": [-16.4, -16.5, -16.6], "rev-vdW-DF2": [-20.2, -19.6, -19.2], "optB88-vdW": [-13.0, -13.8, -14.3], "HSE06-D3(BJ)": [-18.7, -18.4, -18.1], "ωB97M-V": [-13.4, -14.1, -14.5], "spread": [7.2, 5.8, 4.9]}}, {"equation": "Ru(cymene)(chd) → Ru(cymene)* + chd"}]}}, "run_times": ["annealing of the layer with the learned potential PET-MAD and D3(BJ), 2 runs (137 to 149 atoms): 374 to 556 s each on 16 vCPUs (AMD EPYC).", "search for the precursor's poses on the layer with the learned potential PET-MAD and D3(BJ), 2 runs (176 to 188 atoms): 649 to 1,520 s each on 16 vCPUs (AMD EPYC, Intel Xeon).", "search for the precursor's reaction in the layer with the learned potential PET-MAD and D3(BJ), 4 runs (176 to 188 atoms): 2,717 to 4,622 s each on 16 vCPUs (AMD EPYC, Intel Xeon).", "r²SCAN+rVV10 relaxation of a molecule in the DFT code, with the learned potential PET-MAD choosing the steps (39 atoms): 61 s on 16 vCPUs (AMD EPYC).", "r²SCAN+rVV10 single point of a molecule in the DFT code, with a search for lower electronic states (39 atoms): 84 s on 16 vCPUs (AMD EPYC).", "r²SCAN+rVV10 relaxation, with the learned potential PET-MAD choosing the steps, 18 runs (137 to 188 atoms): 31 to 181 s each on 16 vCPUs (AMD EPYC, Intel Xeon).", "anneals by molecular dynamics, and relaxations with a learned potential, and not DFT, 8 runs (176 to 188 atoms): 56 to 210 s each on one shared H100.", "r²SCAN+rVV10 single point, with a search for lower electronic states, 12 runs (137 to 188 atoms): 89 to 252 s each on 16 vCPUs (AMD EPYC, Intel Xeon).", "r²SCAN+rVV10 search for a saddle in the DFT code, with the learned potential PET-MAD choosing the steps, 3 runs (176 to 188 atoms): 236 to 531 s each on 16 vCPUs (AMD EPYC, Intel Xeon).", "r²SCAN+rVV10 held relaxation, with the learned potential PET-MAD choosing the steps, 4 runs (176 to 188 atoms): 55 to 268 s each on 16 vCPUs (AMD EPYC).", "r²SCAN+rVV10 relaxation of a molecule in the DFT code, with the learned potential PET-MAD choosing the steps (14 atoms): 103 s on 8 vCPUs (Intel Xeon).", "r²SCAN+rVV10 single point of a molecule in the DFT code, with a search for lower electronic states (14 atoms): 41 s on 8 vCPUs (AMD EPYC).", "rev-vdW-DF2 single point, with a search for lower electronic states, 2 runs (137 to 149 atoms): 55 to 58 s each on 16 vCPUs (AMD EPYC).", "optB88-vdW single point, with a search for lower electronic states, 2 runs (137 to 149 atoms): 54 to 60 s each on 16 vCPUs (AMD EPYC, Intel Xeon).", "HSE06-D3(BJ) single point, with a search for lower electronic states (149 atoms): 21 s on one H200.", "ωB97M-V single point, with a search for lower electronic states (149 atoms): 29 s on one H200.", "rev-vdW-DF2 single point of a molecule in the DFT code, with a search for lower electronic states (39 atoms): 70 s on 16 vCPUs (Intel Xeon).", "optB88-vdW single point of a molecule in the DFT code, with a search for lower electronic states (39 atoms): 42 s on 16 vCPUs (AMD EPYC).", "HSE06-D3(BJ) single point of a molecule in the DFT code, with a search for lower electronic states (39 atoms): 14 s on one H200.", "ωB97M-V single point of a molecule in the DFT code, with a search for lower electronic states (39 atoms): 25 s on one H200.", "rev-vdW-DF2 single point of a molecule in the DFT code, with a search for lower electronic states (14 atoms): 68 s on 8 vCPUs (Intel Xeon).", "optB88-vdW single point of a molecule in the DFT code, with a search for lower electronic states (14 atoms): 62 s on 8 vCPUs (Intel Xeon).", "HSE06-D3(BJ) single point of a molecule in the DFT code, with a search for lower electronic states (14 atoms): 88 s on 8 vCPUs (Intel Xeon).", "ωB97M-V single point of a molecule in the DFT code, with a search for lower electronic states (14 atoms): 239 s on 8 vCPUs (Intel Xeon).", "rev-vdW-DF2 single points on 5 structures in the DFT code, with a search for lower electronic states, 2 runs (176 to 188 atoms): 257 to 313 s each on 16 vCPUs (AMD EPYC).", "optB88-vdW single points on 5 structures in the DFT code, with a search for lower electronic states, 2 runs (176 to 188 atoms): 224 to 795 s each on 16 vCPUs (AMD EPYC).", "HSE06-D3(BJ) single points on 5 structures in the DFT code, with a search for lower electronic states, 2 runs (176 to 188 atoms): 1,475 to 1,850 s each on 16 vCPUs (AMD EPYC).", "ωB97M-V single points on 5 structures in the DFT code, with a search for lower electronic states, 2 runs (176 to 188 atoms): 5,954 to 6,261 s each on 16 vCPUs (AMD EPYC).", "HSE06-D3(BJ) single point, with a search for lower electronic states (137 atoms): 19 s on one H100.", "ωB97M-V single point, with a search for lower electronic states (137 atoms): 30 s on one H100."]}